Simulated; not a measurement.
{"formula": "Mn5Fe3", "space_group": "Cmmm", "property": "magnetic ground state among collinear orders", "method": {"name": "r²SCAN", "program": "dft", "known_error": "On metals of V to Ni other than oxides and halides in our tests, it told rightly whether a magnet has a net moment or is an antiferromagnet in 82 of 96, made strong magnets' net moments 14% too large on average, and gave moments to 13 of 22 that have no magnetic order. Its competing phases and elements may have used one too. Put on one zero, their energies agreed within 0.13 meV per atom in nine of ten, but about one magnetic run in fifty ended in another state."}, "notes": ["The moments are spins alone, and a site's is that within a sphere whose radius is about 0.4 of its atom's shortest bond.", "A label such as Mn1 counts that element's sites, in the structure's order.", "Moments that are too large can reverse the polarisation's sign, as they do in iron.", "r²SCAN puts the magnetic metals Cr, Fe and Co too low in energy beside many of their compounds, so one that has been made can seem unstable, most of all where that element is among its competing phases.", "In our tests r²SCAN made most magnetic metals' net moments too large, a few by over half. A weak moment can be several times too large, and even a large one may not be real.", "r²SCAN's large moments on Mn made several metals' volumes over 5% too large in our tests."], "caution": "Some of these results are doubtful; see the notes after them.", "structure": {"cell": {"a": 7.511, "b": 7.818, "c": 3.449}, "sites": [["Mn", "2a", 0, 0, 0], ["Mn", "4e", 0.25, 0.25, 0], ["Mn", "4j", 0, 0.2441, 0.5], ["Fe", "2b", 0.5, 0, 0], ["Fe", "4h", 0.2629, 0, 0.5]], "relaxed_in": "r²SCAN", "starting_structure": "a calculated one from the Alexandria database"}, "values": {"magnetic_order": "ferrimagnetic", "kind_of_order_is_decided_in_this_method": true, "net_moment_μB_per_formula_unit": 8.84, "magnetisation_T": 1.02, "site_moments_μB": {"Mn1": 3.23, "Mn2": 3.12, "Mn3": -3.67, "Fe1": 2.5, "Fe2": 2.36}, "spin_polarisation_at_fermi_level_percent": -84, "list_of_orders": [{"order": "the ground state's order (spins opposed in none of the Fe1–Fe2 pairs at 2.48 Å, all of the Mn2–Mn3 pairs at 2.55 Å, all of the Mn1–Mn3 pairs at 2.57 Å and none of the Fe2–Mn2 pairs at 2.61 Å)", "energy_meV_per_magnetic_atom": -191}, {"order": "spins opposed in none of the Fe1–Fe2 pairs at 2.48 Å, all of the Mn2–Mn3 pairs at 2.55 Å, none of the Mn1–Mn3 pairs at 2.57 Å and all of the Fe2–Mn2 pairs at 2.61 Å", "energy_meV_per_magnetic_atom": -156}, {"order": "spins opposed in none of the Fe1–Fe2 pairs at 2.48 Å, half of the Mn2–Mn3 pairs at 2.55 Å, all of the Mn1–Mn3 pairs at 2.57 Å and half of the Fe2–Mn2 pairs at 2.61 Å", "energy_meV_per_magnetic_atom": -147}, {"order": "spins opposed in all of the Fe1–Fe2 pairs at 2.48 Å, all of the Mn2–Mn3 pairs at 2.55 Å, none of the Mn1–Mn3 pairs at 2.57 Å and none of the Fe2–Mn2 pairs at 2.61 Å", "energy_meV_per_magnetic_atom": -76}, {"order": "parallel spins", "energy_meV_per_magnetic_atom": 0}, {"order": "Fe opposed to Mn (spins opposed in none of the Fe1–Fe2 pairs at 2.48 Å, none of the Mn2–Mn3 pairs at 2.55 Å, none of the Mn1–Mn3 pairs at 2.57 Å and all of the Fe2–Mn2 pairs at 2.61 Å)", "energy_meV_per_magnetic_atom": 43}]}, "ground_state": {"method": "r²SCAN", "program": "dft", "energy_above_hull_meV_per_atom": 71}, "notes_on_the_results": {"notes": ["By their coarse meshes of k-points, the list's energies can be several meV off.", "The polarisation is averaged over about 0.1 eV, and is negative since it favours the minority spin.", "Spins are parallel out to 2.48 Å, and opposed in all of the Mn2–Mn3 pairs at 2.55 Å and in all of the Mn1–Mn3 pairs at 2.57 Å.", "This is the lowest state found from 73 collinear starts. The list's distances and energies, per Mn or Fe atom, are from rougher runs with fewer k-points, on one structure close to the final one. With the two compared states relaxed and with the full k-points, this state lies 34 meV per Mn or Fe atom below the state that parallel spins led to. Some spins of a parallel start turned over by themselves, so there is no relaxed parallel state to compare with. The list leaves out further states, from −139 up."]}}